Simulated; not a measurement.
{"formula": "PtP2O6F2", "space_group": "P-3", "property": "surface energy and band edges", "of": {"face": "(0 1 -1 3)", "termination": "F, with half a plane of O at 1.10 Å, P at 1.35 Å, O at 1.64 Å, O at 1.82 Å, F at 1.99 Å, Pt at 2.07 Å and O at 2.32 Å beneath it as cut"}, "method": {"name": "r²SCAN+rVV10 on a slab, with HSE06 for the band edges that are marked so", "program": "dft", "known_error": "In our tests on ten faces, ionisation energies were on average 0.4 eV off in HSE06 and 0.8 in r²SCAN, and up to 1.1 and 1.7 too low (MgO), and seven faces' affinities 0.3 and 0.4 eV off on average, and up to 0.9 and 1.2; the surface energy is untested."}, "notes": ["The band edges are the crystal's own, and leave out the face's states in the gap.", "Layers, chains or molecules can stay where the learned potential left them, with forces under the limit, so the outer atoms' moves are unsure.", "The cut isn't flat, but goes round some atoms.", "The cut breaks 2.9 Pt–O (1.99 Å) bonds per nm², for the two new faces together.", "The slab is bare and stoichiometric. A learned potential (PET-OMat) chose its cut and starting positions, from which r²SCAN+rVV10 relaxed it, with its middle held. A reconstruction may have been missed.", "The values leave out spin–orbit coupling.", "The remaining notes are on the crystal's structure and ground state.", "In our tests on compounds of Rh, Ir, Pd, Pt or Au with oxygen or a halogen, the gap in r²SCAN+rVV10 was typically 30 to 50% narrower than HSE06's, which may itself be too wide."], "caution": "Some of these results are doubtful; see the notes after them.", "structure": {"cell": {"a": 4.797, "c": 6.79}, "sites": [["Pt", "1a", 0, 0, 0], ["P", "2d", "1/3", "2/3", 0.2314], ["O", "6g", 0.0373, 0.3489, 0.1751], ["F", "2d", "1/3", "2/3", 0.4581]], "relaxed_in": "r²SCAN+rVV10", "starting_structure": "a calculated one from the Alexandria database", "slab": {"atoms": 99, "thickness_A": 17.9, "surface_cell": {"a": 4.8, "b": 14.39, "gamma": 99.6}}}, "values": {"surface_energy_J_per_m2": 0.36, "ionisation_energy_eV": 7.98, "electron_affinity_eV": 5.01, "ionisation_energy_hse06_eV": 9.01, "electron_affinity_hse06_eV": 4.59, "gap_at_face_eV": 2.69, "empty_surface_states_below_conduction_bottom_eV": 0.28, "tensile_surface_stress_averaged_over_directions_N_per_m": 0.3, "outer_atoms_move_out_from_slab_middle_A": {"F": -0.09}}, "ground_state": {"method": "r²SCAN+rVV10", "program": "dft", "energy_above_hull_meV_per_atom": 0, "magnetic_order": "none"}, "notes_on_the_results": {"notes": ["Relaxing moves F atoms by up to 2.1 Å, so the values are of a face that has rearranged, and may no longer end as it was cut."]}, "run_times": {"this_property": ["The learned potential PET-OMat, first guess at the structure, which DFT may not use (11 atoms): 10 s on 4 vCPUs (AMD EPYC).", "The learned potential PET-OMat, screening and relaxations of candidate slabs, 3 runs (at most 128 atoms): from 2.1 min (1 face) to 7.1 min (14 faces) on 16 vCPUs (AMD EPYC), summing to 13 min.", "r²SCAN+rVV10 relaxation in a fixed cell, 6 runs (cell with vacuum): from 6 s (22 atoms, 16 k-points, 5 steps) to 1.8 min (99 atoms, 8 k-points, 6 steps) on 16 vCPUs, summing to 6.8 min.", "r²SCAN+rVV10 single point, 5 runs: from 8 s (11 atoms, 100 k-points) to 16 s (11 atoms, 130 k-points) on 4 vCPUs, summing to 64 s.", "r²SCAN+rVV10 single point, 7 runs (cell with vacuum): from 9 s (33 atoms, 25 k-points) to 2.1 min (99 atoms, 10 k-points) on 16 vCPUs (Intel Xeon), summing to 5.4 min.", "r²SCAN+rVV10 single point with band energies, 3 runs (cell with vacuum): from 17 s (33 atoms, 25 k-points, bands at 14 k-points) to 2.0 min (99 atoms, 10 k-points, bands at 22 k-points) on 16 vCPUs (Intel Xeon), summing to 3.9 min.", "r²SCAN+rVV10 single point with band energies, 2 runs (11 atoms, bands at 1 k-point): 8 s (48 k-points) and 9 s (81 k-points) on 4 vCPUs (Intel Xeon).", "HSE06 single point with band energies (11 atoms, 81 k-points, bands at 5 k-points): 23 s on 16 vCPUs (AMD EPYC).", "HSE06 single point, 3 runs (cell with vacuum): from 19 s (22 atoms, 9 k-points) to 1.8 min (66 atoms, 3 k-points) on 16 vCPUs (Intel Xeon), summing to 3.9 min.", "Together these used 8.9 vCPU-hours.", "These runs were for 3 cuts of its faces together."]}}